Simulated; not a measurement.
{"series": "The residual resistivity of Ta (bcc) with Br on sites of Ta", "what_changes": "their number", "about": "These values are gathered from the members' own records, and the series may have further members that aren't given here. A pair of members is compared in the methods that have both. The methods disagree on it if two put it in opposite orders, each by more than any stated margin, and it's otherwise too close to tell if one is within that margin. Signs are counted likewise. A percentage is null where the mean size is within the margin. Agreement between methods doesn't show that they're right.", "quantities": [{"quantity": "the residual resistivity, in µΩ·cm", "methods_and_checks": ["The Kubo–Greenwood formula on plane-wave DFT in VASP, with our own extrapolation from an added scattering rate η to none, in three random supercells of about 200 sites, with their atoms at rest after relaxations by a learned potential and then PBEsol. The cells' scatter leaves a value unsure by several per cent or more, in all the methods alike, so close members' order is unsure. We didn't calculate whether a crystal would hold so much disorder. We compared about 680 of our results with about 3 defects for each 100 sites, in PBEsol, with the dilute limit by another method and program, which they needn't match exactly. In hosts with ample carriers, about 530 defects with no spin gave a median of 0.99 times that limit, with four fifths between 0.78 and 1.22 times, and all between 0.3 and 2.5. Another 70 weak scatterers, whose limit is under 5 µΩ·cm, gave 0.8 to 2.3 times, and 34 that were run with spin 0.2 to 1.9. In semimetals and other hosts with few carriers, 46 gave 0.1 to 3.3 times. That leaves out the cases that we call unresolved and ten whose guests lay in another place, and no larger amount was compared. The functionals share these errors, so their spread is no bound on them. This method narrowly passed its lab check on crystals. r²SCAN (or PBEsol, for three with moments) was off by a factor of 1.32 on average, where our limit for passing is 1.35, against the measured residual resistivities of 21 crystals with 2 to 26% of vacancies or solutes. It gave 0.6 to 1.3 times the measured value, but 3.5 times for one nitride whose perfect crystal is unstable. It put in the right order all ten pairs that differ only in amount, and whose measured values differ by over 20%. None had interstitials or exchanged atoms, and none was of NiAl, TiN, Ru, Mo, Rh or Ir."], "members": [{"member": "3.0 for each 100 of all its sites", "r²SCAN": 23.0, "PBEsol": 21.7, "LDA": 21.2}, {"member": "6.0 for each 100 of all its sites", "r²SCAN": 46.6, "PBEsol": 43.6, "LDA": 42.6}], "agreement": {"margin": 2.0, "all methods": {"on_each_member's_sign": {"agree": 2, "disagree": 0}, "on_each_pair's_order": {"agree": 1, "disagree": 0}}, "PBEsol against r²SCAN": {"on_each_member's_sign": {"agree": 2, "disagree": 0}, "on_each_pair's_order": {"agree": 1, "disagree": 0}, "mean_difference": -2.15, "mean_absolute_difference_as_percent_of_the_mean_size": 6.2, "mean_absolute_difference_in_changes_between_members_as_percent_of_their_mean_size": 7.2}, "LDA against r²SCAN": {"on_each_member's_sign": {"agree": 2, "disagree": 0}, "on_each_pair's_order": {"agree": 1, "disagree": 0}, "mean_difference": -2.9, "mean_absolute_difference_as_percent_of_the_mean_size": 8.3, "mean_absolute_difference_in_changes_between_members_as_percent_of_their_mean_size": 9.3}}}]}